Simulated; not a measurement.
{"series": "Exchange of hydroxide, oxide or water for H₂O₂, to give Mo(VI) with 2 × peroxide, at a net charge of q", "what_changes": "the net charge q, by protons", "about": "These values are gathered from the members' own records, and the series may have further members that aren't given here. A pair of members is compared in the methods that have both. The methods disagree on it if two put it in opposite orders, each by more than any stated margin, and it's otherwise too close to tell if one is within that margin. Signs are counted likewise. A percentage is null where the mean size is within the margin. Agreement between methods doesn't show that they're right.", "quantities": [{"quantity": "log₁₀ K of exchange, with 12 outer waters", "methods_and_checks": ["Single points in def2-TZVPD and SMD water, with any CCSD(T) in a local approximation (DLPNO) and near its basis limit, on B3LYP-D4's structures and vibrations of the lowest forms that a learned potential proposed, at 25 °C. Any CCSD(T) has ωB97M-V's outer waters. All methods share their arrangements, which scatter by about 6 kJ/mol a solute, so small differences between members may be chance. We found too few measured constants of this sort to check it. As a rough guide, this is the check of our binding constants. Against 553 binding constants that were measured, or follow from measured constants, ωB97M-V's values with 12 outer waters were 2.5 powers of ten off on average (50% of their mean size), with a mean error of +1.8.", {"for": ["q = 0", "q = −2"], "about": "The local approximation can err more for a metal's oxo ions than for other species. On seven such reactions it was within 0.04 eV of canonical CCSD(T) for four, and off by 1.0, 2.2 and 2.3 powers of ten for the rest, the last being for HMnO₄'s pKa with no outer waters, which it puts at −2.0 against the canonical −4.3 (about 50% off)."}], "members": [{"member": "q = 0", "note": "[MoO₂(O₂)(H₂O)₂] + H₂O₂ ⇌ [MoO(O₂)₂(H₂O)₂] + H₂O.", "ωB97M-V": 5.6, "PBE0-D3(BJ)": 4.3, "r²SCAN-D4": 5.9, "CCSD(T)": 6.7}, {"member": "q = −1", "note": "[MoO₂(O₂)(OH)]⁻ + H₂O₂ ⇌ [MoO(O₂)₂(OH)(H₂O)]⁻.", "ωB97M-V": 5.3, "PBE0-D3(BJ)": 2.4, "r²SCAN-D4": 5.4}, {"member": "q = −2", "note": "[MoO₃(O₂)]²⁻ + H₂O₂ ⇌ [MoO₂(O₂)₂]²⁻ + H₂O.", "ωB97M-V": 5.4, "PBE0-D3(BJ)": 5.5, "r²SCAN-D4": 5.8, "CCSD(T)": 6.3}], "agreement": {"margin": 0.5, "all methods": {"on_each_member's_sign": {"agree": 3, "disagree": 0}, "on_each_pair's_order": {"agree": 0, "disagree": 0, "too_close_to_tell": 3}}, "PBE0-D3(BJ) against ωB97M-V": {"on_each_member's_sign": {"agree": 3, "disagree": 0}, "on_each_pair's_order": {"agree": 0, "disagree": 0, "too_close_to_tell": 3}, "mean_difference": -1.37, "mean_absolute_difference_as_percent_of_the_mean_size": 26.4, "mean_absolute_difference_in_changes_between_members_as_percent_of_their_mean_size": null}, "r²SCAN-D4 against ωB97M-V": {"on_each_member's_sign": {"agree": 3, "disagree": 0}, "on_each_pair's_order": {"agree": 0, "disagree": 0, "too_close_to_tell": 3}, "mean_difference": 0.267, "mean_absolute_difference_as_percent_of_the_mean_size": 4.9, "mean_absolute_difference_in_changes_between_members_as_percent_of_their_mean_size": null}, "CCSD(T) against ωB97M-V": {"on_each_member's_sign": {"agree": 2, "disagree": 0}, "on_each_pair's_order": {"agree": 0, "disagree": 0, "too_close_to_tell": 1}, "mean_difference": 1.0, "mean_absolute_difference_as_percent_of_the_mean_size": 18.2, "mean_absolute_difference_in_changes_between_members_as_percent_of_their_mean_size": null}}}, {"quantity": "log₁₀ K of exchange, with no outer waters", "methods_and_checks": ["Single points in def2-TZVPD and SMD water, with any CCSD(T) in a local approximation (DLPNO) and near its basis limit, on B3LYP-D4's structures and vibrations of the lowest forms that a learned potential proposed, at 25 °C. Each species' form was chosen by ωB97M-V, allowing for outer waters, and so needn't be its lowest without them, or in another method. We found too few measured constants of this sort to check it. As a rough guide, this is the check of our binding constants. Against 553 binding constants that were measured, or follow from measured constants, ωB97M-V's values with no outer waters were 9.3 powers of ten off on average (185% of their mean size), with a mean error of +9.3.", "The local approximation can err more for a metal's oxo ions than for other species. On seven such reactions it was within 0.04 eV of canonical CCSD(T) for four, and off by 1.0, 2.2 and 2.3 powers of ten for the rest, the last being for HMnO₄'s pKa with no outer waters, which it puts at −2.0 against the canonical −4.3 (about 50% off)."], "members": [{"member": "q = 0", "note": "[MoO₂(O₂)(H₂O)₂] + H₂O₂ ⇌ [MoO(O₂)₂(H₂O)₂] + H₂O.", "ωB97M-V": 6.5, "PBE0-D3(BJ)": 5.6, "r²SCAN-D4": 7.6, "LC-ωPBE-D3(BJ)": 6.1, "CCSD(T)": 7.6}, {"member": "q = −1", "note": "[MoO₂(O₂)(OH)]⁻ + H₂O₂ ⇌ [MoO(O₂)₂(OH)]⁻ + H₂O.", "ωB97M-V": 4.5, "PBE0-D3(BJ)": 4.6, "r²SCAN-D4": 6.3, "LC-ωPBE-D3(BJ)": 4.6, "CCSD(T)": 5.4}, {"member": "q = −2", "note": "[MoO₃(O₂)]²⁻ + H₂O₂ ⇌ [MoO₂(O₂)₂]²⁻ + H₂O.", "ωB97M-V": 4.5, "PBE0-D3(BJ)": 4.3, "r²SCAN-D4": 5.7, "LC-ωPBE-D3(BJ)": 4.2, "CCSD(T)": 5.3}], "agreement": {"margin": 0.5, "all methods": {"on_each_member's_sign": {"agree": 3, "disagree": 0}, "on_each_pair's_order": {"agree": 2, "disagree": 0, "too_close_to_tell": 1}}, "PBE0-D3(BJ) against ωB97M-V": {"on_each_member's_sign": {"agree": 3, "disagree": 0}, "on_each_pair's_order": {"agree": 2, "disagree": 0, "too_close_to_tell": 1}, "mean_difference": -0.333, "mean_absolute_difference_as_percent_of_the_mean_size": 7.7, "mean_absolute_difference_in_changes_between_members_as_percent_of_their_mean_size": 50.0}, "r²SCAN-D4 against ωB97M-V": {"on_each_member's_sign": {"agree": 3, "disagree": 0}, "on_each_pair's_order": {"agree": 2, "disagree": 0, "too_close_to_tell": 1}, "mean_difference": 1.37, "mean_absolute_difference_as_percent_of_the_mean_size": 26.5, "mean_absolute_difference_in_changes_between_members_as_percent_of_their_mean_size": 35.0}, "LC-ωPBE-D3(BJ) against ωB97M-V": {"on_each_member's_sign": {"agree": 3, "disagree": 0}, "on_each_pair's_order": {"agree": 2, "disagree": 0, "too_close_to_tell": 1}, "mean_difference": -0.2, "mean_absolute_difference_as_percent_of_the_mean_size": 5.2, "mean_absolute_difference_in_changes_between_members_as_percent_of_their_mean_size": 25.0}, "CCSD(T) against ωB97M-V": {"on_each_member's_sign": {"agree": 3, "disagree": 0}, "on_each_pair's_order": {"agree": 2, "disagree": 0, "too_close_to_tell": 1}, "mean_difference": 0.933, "mean_absolute_difference_as_percent_of_the_mean_size": 18.1, "mean_absolute_difference_in_changes_between_members_as_percent_of_their_mean_size": 15.0}}}, {"quantity": "the product's shortest bond from the centre to that ligand, in Å", "methods_and_checks": ["B3LYP-D4 in C-PCM water, with no outer waters. Each species' form was chosen by ωB97M-V, allowing for outer waters, and so needn't be its lowest without them, or in another method."], "members": [{"member": "q = 0", "note": "In [MoO(O₂)₂(H₂O)₂].", "B3LYP-D4": 1.927}, {"member": "q = −1", "note": "In [MoO(O₂)₂(OH)]⁻.", "B3LYP-D4": 1.944}, {"member": "q = −2", "note": "In [MoO₂(O₂)₂]²⁻.", "B3LYP-D4": 1.945}]}]}